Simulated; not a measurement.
{"formula": "Mg3ZnSe4", "space_group": "P-43m", "property": "vacancy", "of": {"defect": "Zn vacancy", "charge": 0}, "method": {"name": "r²SCAN+rVV10 supercell, relaxed in a fixed cell", "program": "dft", "known_error": "In 25 pure metals the vacancy's energy was 0.3 eV from the measured one on average and up to 1.1 eV off, and five vacancies other than O's in compounds with a gap were 0.2 to 1.1 eV too low; no alloy or metallic compound was checked, and of magnetic compounds only two oxides, whose O vacancies were 0.3 and 0.9 eV too high."}, "notes": ["It is in a supercell of 64 atoms that repeats every 11.7 Å.", "In the compound the chemical potential of Zn is at most its element's, and wherever it is lower, the vacancy costs less by as much.", "A hybrid might put the form with bonded anions lowest, since a functional without exact exchange favours holes that are spread out. HSE with 34.5% exact exchange and spin–orbit coupling puts the Te–Te pair of CdTe's Cd vacancy 0.52 eV under the tetrahedral form (Kavanagh et al., arXiv:2103.00984).", "Only the neutral defect was calculated, though in a crystal with a gap a charged one may cost less.", "The remaining notes are on the crystal's structure and ground state.", "The gap in r²SCAN+rVV10 is typically 20 to 30% too narrow, by our tests."], "structure": {"cell": {"a": 5.857}, "sites": [["Mg", "3c", 0, 0.5, 0.5], ["Zn", "1a", 0, 0, 0], ["Se", "4e", 0.2434, 0.2434, 0.2434]], "relaxed_in": "r²SCAN+rVV10", "starting_structure": "a calculated one from the Alexandria database"}, "values": {"formation_energy_with_its_atom_put_in_its_element_eV": 4.48, "the_same_with_no_atom_moved_eV": 4.51, "element_as": "hcp Zn (space group P6_3/mmc)", "change_of_net_moment_muB": 2.0}, "ground_state": {"method": "r²SCAN+rVV10", "program": "dft", "energy_above_hull_meV_per_atom": 31, "magnetic_order": "none"}, "notes_on_the_results": {"notes": ["Relaxing moves the nearest atoms: 4 Se by under 0.01 Å.", "The crystal's gap in r²SCAN+rVV10 is 2.79 eV, and the vacancy leaves 2.0 empty states about 0.3 eV above the valence band. Its filled levels lie up to about 0.1 eV above the valence band.", "A learned potential (PET-OMat) gave DFT its first guess, and found no other low minimum by pushing the atoms around this vacancy. A further starting structure for DFT had a new bond between two of the vacancy's anions. That gave no clearly lower form. Also relaxed: the same site from a starting structure with bonded anions, 0.26 eV higher (its largest move is Se's 0.81 Å, its shortest new contact is Se–Se at 2.43 Å and its highest filled level lies about 0.5 eV above the valence band)."]}, "run_times": {"this_property": ["The learned potential PET-OMat, relaxations of a supercell with a vacancy (63 atoms, 1 defect position): 34 s on 16 vCPUs (AMD EPYC).", "r²SCAN+rVV10 relaxation in a fixed cell, 4 runs (4 k-points): from 18 s (64 atoms, 3 steps) to 70 s (63 atoms, 6 steps) on 16 vCPUs, summing to 2.4 min.", "r²SCAN+rVV10 single point, 8 runs (63 atoms, spin-polarised): from 22 s (4 k-points) to 58 s (3×3×3 k-mesh) on 16 vCPUs, summing to 4.8 min.", "r²SCAN+rVV10 single point, 2 runs (8 atoms): 8 s (32 k-points) and 12 s (6×6×6 k-mesh) on 4 vCPUs.", "Together these used 2.1 vCPU-hours.", "Its runs, timed or not, include those on the perfect crystal, but not any shared ones behind its element's energy."]}}